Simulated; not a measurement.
{"formula": "W3TeO12", "space_group": "P1", "property": "relaxed structure and formation energy", "method": {"name": "r²SCAN", "program": "our DFT code", "known_error": "On oxides and halides in our tests, it missed measured formation enthalpies by 0.07 eV per atom and volumes by 1% on average. Its competing phases and elements may have used one too. Put on one zero, their energies agreed within 0.13 meV per atom in nine of ten, but about one magnetic run in fifty ended in another state."}, "notes": ["A learned potential took the relaxation's first steps, and DFT finished it. No distortion of lower symmetry was looked for, except any that an order of spins or orbitals brings, so the crystal may be unstable against one.", "The values with spin–orbit coupling rest on a further run, with no atom moved. All the others leave it out. In our tests on six compounds, our DFT code and VASP differed by 0.01 eV per atom on average in the coupling's effect on the formation energy.", "The hull is built from a list of measured and predicted phases of these elements, in the same method. Most of those were relaxed by a learned potential and then loosely by DFT, which in a few left the potential's cell as it was.", "In our tests the cohesive energies of 22 transition metals missed by 0.4 eV per atom on average, and a compound carries its elements' errors in proportion.", "A label such as W1 counts that element's sites, in the structure's order.", "The formation energy is relative to bcc W, trigonal Te and O₂ molecules.", "Our list of phases has no other structure of this formula, so none was compared.", "The relaxed crystal is itself among the listed phases, one from the Materials Project.", "The gap in r²SCAN is typically 20 to 30% too narrow, by our tests."], "caution": "Some of these results are doubtful; see the notes after them.", "structure": {"cell": {"a": 5.147, "b": 5.312, "c": 7.391, "alpha": 87.63, "beta": 89.99, "gamma": 89.99}, "sites": [["W", "1a", 0, 0, 0], ["W", "1a", 0.0048, 0.0465, 0.4999], ["W", "1a", 0.4928, 0.5005, 0.0239], ["Te", "1a", 0.4984, 0.5456, 0.5237], ["O", "1a", 0.0888, 0.0458, 0.2665], ["O", "1a", 0.2, 0.3328, 0.9785], ["O", "1a", 0.207, 0.7552, 0.5687], ["O", "1a", 0.2891, 0.2526, 0.5677], ["O", "1a", 0.2993, 0.8332, 0.9754], ["O", "1a", 0.4083, 0.5448, 0.2713], ["O", "1a", 0.5927, 0.5396, 0.7735], ["O", "1a", 0.7047, 0.2388, 0.066], ["O", "1a", 0.7095, 0.8349, 0.4736], ["O", "1a", 0.7893, 0.3345, 0.4745], ["O", "1a", 0.7969, 0.7386, 0.0647], ["O", "1a", 0.9082, 0.0383, 0.768]], "relaxed_in": "r²SCAN", "before_relaxation": {"source": "a calculated one from the Materials Project", "space_group": "P1", "cell": {"a": 5.14, "b": 5.313, "c": 7.381, "alpha": 87.53, "beta": 90, "gamma": 89.99}, "sites": [["W", "1a", 0, 0, 0], ["W", "1a", 0.0039, 0.0423, 0.5], ["W", "1a", 0.4931, 0.5005, 0.0207], ["Te", "1a", 0.4983, 0.5415, 0.5206], ["O", "1a", 0.0912, 0.0419, 0.264], ["O", "1a", 0.1977, 0.3312, 0.9738], ["O", "1a", 0.207, 0.7497, 0.5677], ["O", "1a", 0.2904, 0.2488, 0.5666], ["O", "1a", 0.3012, 0.8311, 0.9716], ["O", "1a", 0.4046, 0.5408, 0.2693], ["O", "1a", 0.5958, 0.5361, 0.7697], ["O", "1a", 0.703, 0.2332, 0.0644], ["O", "1a", 0.7075, 0.831, 0.4692], ["O", "1a", 0.7889, 0.3321, 0.4698], ["O", "1a", 0.7979, 0.7328, 0.0634], ["O", "1a", 0.9056, 0.0351, 0.7651]]}}, "values": {"formation_energy_eV_per_atom": -1.953, "energy_above_hull_meV_per_atom": 15, "cohesive_energy_eV_per_atom": 5.72, "band_gap_eV": 2.34, "density_g_per_cm3": 7.16, "volume_Å3_per_atom": 12.62, "magnetic_order": "none", "formation_energy_with_spin_orbit_eV_per_atom": -1.937, "band_gap_with_spin_orbit_eV": 2.33, "dimensions_of_bonding": 3, "is_polar": true, "nearest_neighbours_Å": {"W–O": 1.78, "Te–O": 1.91}, "neighbours": {"W1": "6 O (1 at 1.78, 2 at 1.79 and 3 at 2.05 Å) [WO₆ octahedron, uneven bonds, angles 80 to 100°]", "W2 and W3": "6 O at 1.78 to 2.05 Å [WO₆ octahedron, uneven bonds, angles 82 to 99°]", "Te": "6 O (5 at 1.91 and 1 at 1.92 Å) [TeO₆ octahedron]", "O1, O2, O5, O8, O11 and O12": "2 W (1 at 1.78 to 1.79 and 1 at 2.04 to 2.05 Å) (146 to 154° apart)", "O3, O4, O6, O7, O9 and O10": "1 Te at 1.91 to 1.92 Å and 1 W at 1.89 to 1.92 Å (Te–O–W 148 to 156°)"}, "shortest_distances_of_other_pairs_Å": {"W–W": 3.67}, "lowest_mixture_of_other_formulas": [{"formula": "WO3", "space_group": "Pbcn", "share_of_atoms": 0.75, "formation_energy_eV_per_atom": -2.313, "structure_is_from": "the Materials Project"}, {"formula": "TeO3", "space_group": "R-3c", "share_of_atoms": 0.25, "formation_energy_eV_per_atom": -0.932, "structure_is_from": "the Materials Project"}], "energy_above_that_mixture_meV_per_atom": 15}, "notes_on_the_results": {"notes": ["Through its 6 O, W1 shares corners with 6 W (W–O–W 146 to 154°). Through its 6 O, W2 shares corners with 2 W (W–O–W 150 to 152°) and 4 Te. Through its 6 O, W3 shares corners with 4 W (W–O–W 146 to 154°) and 2 Te. Through its 6 O, Te shares corners with 6 W.", "No moments survive from a start with parallel spins.", "Whether the band gap is direct is left open, since the calculated cell is nearly 2 copies of a smaller one, whose bands it folds together."]}, "run_times": {"relaxation_and_ground_state": ["The learned potential PET-MAD, first guess at the structure, which DFT may not use (16 atoms): 12 s on 4 vCPUs (AMD EPYC).", "Our DFT code, r²SCAN single point, 2 runs (16 atoms): 12 s (54 k-points, spin-polarised) and 16 s (192 k-points) on 16 vCPUs (AMD EPYC).", "Our DFT code, r²SCAN single point (16 atoms, 36 k-points): 13 s on 4 vCPUs (AMD EPYC).", "Our DFT code, r²SCAN relaxation (16 atoms, 54 k-points, 7 steps): 14 s on 16 vCPUs (AMD EPYC).", "Our DFT code, r²SCAN single point with band energies (16 atoms, 54 k-points, bands at 132 k-points): 15 s on 16 vCPUs (AMD EPYC).", "Our DFT code, r²SCAN single point with band energies (16 atoms, 54 k-points, bands at 14 k-points): 19 s on 4 vCPUs (AMD EPYC).", "Our DFT code, r²SCAN+SOC single point with band energies (16 atoms, 36 k-points, bands at 14 k-points): 19 s on 16 vCPUs (AMD EPYC).", "Together these used 23 vCPU-minutes."]}}